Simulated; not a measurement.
{"formula": "SbF3", "space_group": "P4/nmm", "property": "orbital make-up of the electronic states", "method": {"name": "r²SCAN+rVV10, with Löwdin's projections of the states", "program": "our DFT code", "known_error": "In our tests on 61 crystals, our DFT code and VASP agreed within 0.05 eV on a centre and 1 point on a share nine times in ten, but another choice of orbitals often changes a share by 10 to 60% of itself, and typically moves a centre by 0.1 eV, or by 0.3 for an early metal's d and 0.7 for a metal's p."}, "notes": ["Our DFT code projects the states on free atoms' orbitals, made orthogonal by Löwdin's method, and our own script averages over energy, so counts and shares are approximate.", "A shell's centre is the mean energy of the middle 80% of its filled states, over all its element's atoms, and its marks are the means around their 10% and 90% points. Its count includes its share of the bonds, so a formally empty shell has one too.", "What a shell has below the lowest energy that is counted, as in the 2s bands of N, O and F, is left out, so its count can be short.", "Energies are from the valence-band top, and states are counted down to −12 eV, or −17 for Sb 5s. A shell may have gaps between its marks, so its centre is a mean and needn't be a level. Weight in a distant band can pull a mark far out, and the centre too.", "The shares of the highest filled and the lowest empty state are means over any states that are degenerate with them. Those within 0.3 eV can differ, since a flatter band nearby can outweigh that state.", "The rest of the states lies in shells that aren't named, such as most elements' outer s, or in no orbital, as between the atoms.", "These states are calculated without spin–orbit coupling, which would split Sb 5p.", "The remaining notes are on the crystal's structure and ground state.", "The gap of a halide in r²SCAN+rVV10 is typically 25 to 35% too narrow, by our tests.", "With spin–orbit coupling a gap in r²SCAN+rVV10 is usually too narrow, so it needn't be nearer the real one than the gap without."], "values": {"filled_shells": {"Sb 5s": {"electrons_per_atom": 1.7, "centre_eV": -5.89, "lower_mark_eV": -10.1, "upper_mark_eV": -1.1}, "Sb 5p": {"electrons_per_atom": 1.1, "centre_eV": -4.72, "lower_mark_eV": -7.4, "upper_mark_eV": -1.3}, "F 2p": {"electrons_per_atom": 5.6, "centre_eV": -4.38, "lower_mark_eV": -7.0, "upper_mark_eV": -3.0}}, "shares_within_0.3_eV_of_the_valence_band_top_percent": {"F 2p": 41, "Sb 5s": 35, "Sb 5p": 21, "the rest": 3}, "shares_within_0.3_eV_of_the_conduction_band_bottom_percent": {"Sb 5p": 81, "F 2p": 6, "the rest": 13}, "shares_of_the_highest_filled_state_percent": {"F 2p": 42, "Sb 5s": 34, "Sb 5p": 22, "the rest": 3}, "shares_of_the_lowest_empty_state_percent": {"Sb 5p": 84, "F 2p": 3, "the rest": 14}}, "structure": {"origin_choice": 2, "cell": {"a": 5.998, "c": 4.981}, "sites": [["Sb", "2c", 0.25, 0.25, 0.0684], ["F", "2c", 0.25, 0.25, 0.6859], ["F", "4d", 0, 0, 0]], "relaxed_in": "r²SCAN+rVV10", "starting_structure": "a calculated one from the Open Quantum Materials Database"}, "ground_state": {"method": "r²SCAN+rVV10", "program": "our DFT code", "energy_above_hull_meV_per_atom": 94, "magnetic_order": "none"}, "notes_on_the_results": {"notes": ["The remaining notes are on the crystal's structure and ground state.", "The crystal lies 94 meV per atom above another structure of this formula, a measured one (COD 1527327) in space group Ama2."]}, "run_times": {"this_property": ["Our DFT code, r²SCAN+rVV10 single point with density of states (8 atoms, 5×5×5 k-mesh, 1,100-point k-mesh for the density of states): 8 s on 16 vCPUs (AMD EPYC)."]}}